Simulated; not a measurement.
{"formula": "BaCu2CoSe4", "space_group": "Ama2", "property": "phonon spectrum", "method": {"name": "harmonic phonons by finite displacements in r²SCAN", "program": "The DFT code for the forces and phonopy 4.13 for the interpolation, with our own scripts for the force constants and sums", "known_error": "In our tests on crystals that r²SCAN makes magnetic metals, the highest optical frequency at Γ, without any longitudinal shift, was typically 4% from the measured one and at worst 19% (12 crystals), but it gave a stable ferromagnet (hcp Co) a large imaginary mode in two programs."}, "notes": ["The force constants are from frozen waves at 6 distinct wavevectors, on a superlattice that is at least 13 Å across. The softest waves were calculated again with more k-points.", "The electrons are smeared by 0.15 eV, which weakens any anomaly that comes from the Fermi surface.", "The sums over the modes are given whether or not the crystal survives to each temperature, and leave out anharmonicity, thermal expansion, the electrons' part and the spins' part.", "The k-points can move a metal's low modes far: in our tests a denser mesh raised one by half in one metal, and made a large imaginary one real in another.", "An instability that the Fermi surface causes between the calculated wavevectors could be missed, as could a weak one to a uniform strain.", "The Debye temperature is that of a Debye spectrum with the same mean frequency, and can lie far from the usual one, which rests on the sound waves.", "The dispersion's lines are in the reciprocal axes of the conventional cell, and run from Γ up to the wave that doubles the primitive cell. A point with * is interpolated, which is least sure for the lowest branches, and can make a real mode imaginary.", "Wavevectors q are in the reciprocal axes of the conventional cell. After ≡ comes the shortest equivalent one.", "The remaining notes are on the crystal's structure and ground state.", "Without a U, r²SCAN can turn an insulating sulfide or selenide with moments into a metal, as r²SCAN did GaV₄S₈ in our tests, though most such metals had no gap in HSE06 either.", "r²SCAN can give a metal moments that are too large, or that the real one lacks, and can choose the wrong order."], "structure": {"cell": {"a": 10.532, "b": 11.459, "c": 6.505}, "sites": [["Ba", "4a", 0, 0, 0], ["Cu", "8c", 0.125, 0.2178, 0.4084], ["Co", "4b", 0.25, 0.3627, 0.9083], ["Se", "4b", 0.25, 0.0558, 0.294], ["Se", "4b", 0.25, 0.3773, 0.2643], ["Se", "8c", 0.0818, 0.2563, 0.7667]], "relaxed_in": "r²SCAN", "starting_structure": "a calculated one from the Open Quantum Materials Database"}, "values": {"has_imaginary_modes": false, "highest_frequency_cm-1": 275, "optical_frequencies_at_gamma_cm-1": [46, 52, 55, 56, 57, 67, 70, 75, 77, 86, 87, 89, 93, 96, 97, 99, 101, 104, 105, 109, 113, 118, 126, 135, 149, 150, 155, 165, 169, 175, 177, 182, 189, 193, 196, 207, 208, 219, 231, 242, 243, 260, 261, 270, 275], "frequencies_at_zone_boundary_cm-1": {"q = (1/2, 0, 0)": [21, 21, 33, 33, 54, 54, 61, 61, 63, 63, 83, 83, 84, 84, 87, 87, 91, 91, 100, 100, 106, 106, 112, 112, 118, 118, 148, 148, 150, 150, 168, 168, 176, 176, 182, 182, 198, 198, 206, 206, 224, 224, 244, 244, 260, 260, 273, 273], "q = (0, 1/2, 1/2)": [32, 40, 49, 51, 54, 54, 64, 64, 73, 74, 74, 79, 82, 83, 84, 88, 90, 91, 95, 96, 99, 106, 108, 110, 117, 139, 145, 145, 151, 151, 153, 172, 175, 179, 181, 185, 190, 198, 200, 204, 221, 231, 243, 245, 259, 260, 270, 273], "q = (1/2, 1/2, 1/2)": [36, 40, 49, 53, 55, 57, 63, 63, 73, 74, 74, 78, 78, 83, 85, 85, 91, 94, 96, 97, 101, 102, 107, 109, 120, 125, 146, 147, 150, 152, 157, 167, 176, 180, 182, 185, 190, 192, 207, 209, 221, 222, 244, 246, 259, 260, 271, 273], "q = (0, 0, 1) ≡ (0, 1, 0)": [39, 39, 48, 53, 55, 64, 67, 67, 70, 71, 74, 75, 80, 82, 82, 86, 87, 88, 96, 101, 101, 101, 104, 112, 129, 132, 137, 145, 153, 155, 161, 166, 172, 181, 182, 185, 195, 196, 201, 208, 224, 226, 244, 245, 262, 262, 273, 274], "q = (1/2, 0, 1) ≡ (1/2, 1, 0)": [47, 47, 48, 48, 52, 52, 61, 61, 70, 70, 80, 80, 82, 82, 87, 87, 92, 92, 95, 95, 100, 100, 104, 104, 130, 130, 142, 142, 152, 152, 166, 166, 172, 172, 186, 186, 197, 197, 208, 208, 219, 219, 246, 246, 262, 262, 274, 274]}, "dispersion_cm-1": {"(ζ, 0, 0)": {"ζ = 0": [0, 0, 0, 46, 52, 55, 56, 57, 67, 70, 75, 77, 86, 87, 89, 93, 96, 97, 99, 101, 104, 105, 109, 113, 118, 126, 135, 149, 149, 155, 165, 169, 175, 177, 182, 189, 193, 196, 207, 208, 219, 231, 242, 243, 260, 261, 270, 275], "ζ = 1/4*": [12, 13, 30, 39, 44, 57, 57, 62, 63, 74, 77, 80, 83, 86, 87, 90, 92, 98, 99, 103, 103, 106, 110, 115, 115, 121, 143, 149, 149, 153, 167, 169, 175, 177, 182, 185, 195, 199, 202, 210, 219, 229, 243, 244, 260, 261, 271, 274], "ζ = 1/2": [21, 21, 33, 33, 54, 54, 61, 61, 63, 63, 83, 83, 84, 84, 87, 87, 91, 91, 100, 100, 106, 106, 112, 112, 118, 118, 148, 148, 150, 150, 168, 168, 176, 176, 182, 182, 198, 198, 206, 206, 224, 224, 244, 244, 260, 260, 273, 273]}, "(0, ζ, 0)": {"ζ = 0": [0, 0, 0, 46, 52, 55, 56, 57, 67, 70, 75, 77, 86, 87, 89, 93, 96, 97, 99, 101, 104, 105, 109, 113, 118, 126, 135, 149, 149, 155, 165, 169, 175, 177, 182, 189, 193, 196, 207, 208, 219, 231, 242, 243, 260, 261, 270, 275], "ζ = 1/2*": [23, 23, 46, 52, 53, 55, 58, 61, 67, 70, 74, 75, 82, 85, 85, 90, 92, 95, 97, 99, 104, 106, 107, 109, 123, 127, 140, 146, 153, 159, 159, 164, 173, 178, 186, 188, 194, 196, 204, 208, 220, 230, 243, 244, 261, 261, 271, 275], "ζ = 1": [39, 39, 48, 53, 55, 64, 67, 67, 70, 71, 74, 75, 80, 82, 82, 86, 87, 88, 96, 101, 101, 101, 104, 112, 129, 132, 137, 145, 153, 155, 161, 166, 172, 181, 182, 185, 195, 196, 201, 208, 224, 226, 244, 245, 262, 262, 273, 274]}, "(0, 0, ζ)": {"ζ = 0": [0, 0, 0, 46, 52, 55, 56, 57, 67, 70, 75, 77, 86, 87, 89, 93, 96, 97, 99, 101, 104, 105, 109, 113, 118, 126, 135, 149, 149, 155, 165, 169, 175, 177, 182, 189, 193, 196, 207, 208, 219, 231, 242, 243, 260, 261, 270, 275], "ζ = 1/2*": [36, 41, 42, 50, 51, 62, 62, 64, 69, 75, 76, 79, 80, 81, 83, 85, 89, 94, 96, 101, 103, 105, 106, 109, 118, 139, 143, 145, 151, 152, 153, 170, 176, 178, 182, 183, 191, 199, 199, 204, 220, 231, 243, 244, 260, 260, 270, 273], "ζ = 1": [39, 39, 48, 53, 55, 64, 67, 67, 70, 71, 74, 75, 80, 82, 82, 86, 87, 88, 96, 101, 101, 101, 104, 112, 129, 132, 137, 145, 153, 155, 161, 166, 172, 181, 182, 185, 195, 196, 201, 208, 224, 226, 244, 245, 262, 262, 273, 274]}}, "density_of_states": {"bin_width_cm-1": 20, "percent_of_modes": [0, 3, 9, 13, 16, 10, 3, 9, 7, 9, 5, 3, 5, 7]}, "mean_frequency_cm-1": 136, "mean_frequency_by_element_cm-1": {"Ba": 78, "Cu": 137, "Co": 193, "Se": 136}, "debye_temperature_of_the_mean_frequency_K": 261, "widest_gap_cm-1": 13, "branch_groups": [{"branches": 40, "range_cm-1": [0, 210], "kinetic_energy_percent": {"Se": 52, "Cu": 27, "Ba": 15}}, {"branches": 2, "range_cm-1": [219, 231], "kinetic_energy_percent": {"Cu": 47, "Se": 38, "Co": 15}}, {"branches": 2, "range_cm-1": [242, 246], "kinetic_energy_percent": {"Co": 49, "Se": 46}}, {"branches": 2, "range_cm-1": [259, 262], "kinetic_energy_percent": {"Co": 49, "Se": 46}}, {"branches": 2, "range_cm-1": [270, 275], "kinetic_energy_percent": {"Co": 62, "Se": 37}}], "zero_point_energy_meV_per_atom": 25.3, "vibrational_free_energy_meV_per_atom": {"50 K": 24, "100 K": 18, "200 K": -6, "298 K": -42, "600 K": -196, "1000 K": -460}, "vibrational_entropy_J_per_K_mol_atoms": {"50 K": 6.2, "100 K": 16.1, "200 K": 30.4, "298 K": 39.7, "600 K": 56.8, "1000 K": 69.4}, "isochoric_heat_capacity_J_per_K_mol_atoms": {"50 K": 10.3, "100 K": 18.0, "200 K": 22.7, "298 K": 23.9, "600 K": 24.7, "1000 K": 24.8}, "isochoric_specific_heat_at_298_K_J_per_g_K": 0.299, "mean_on_site_force_constant_N_per_m": {"Ba": 55, "Cu": 83, "Co": 153, "Se": 106}, "rms_displacement_along_one_axis_at_298_K_Å": {"Ba": 0.123, "Cu": 0.123, "Co": 0.109, "Se": 0.118}, "rms_displacement_along_one_axis_at_0_K_Å": {"Ba": 0.043, "Cu": 0.05, "Co": 0.046, "Se": 0.046}, "rms_displacement_by_axis_at_298_K_Å": {"Ba": {"a": 0.119, "b": 0.111, "c": 0.138}, "Cu": {"a": 0.114, "b": 0.129, "c": 0.126}, "Co": {"a": 0.107, "b": 0.113, "c": 0.109}, "Se": {"a": 0.112, "b": 0.123, "c": 0.119}}}, "ground_state": {"method": "r²SCAN", "program": "dft", "energy_above_hull_meV_per_atom": 69, "magnetic_order": "ferromagnetic"}, "notes_on_the_results": {"notes": ["The zone's boundary is listed only where a wave doubles the cell. The softest mode there has 46% of its kinetic energy on Se, 31% on Ba and 17% on Cu. Ba moves furthest.", "The forces are those of its calculated ferromagnetic order at 0 K."]}, "run_times": {"this_property": ["r²SCAN single point, 119 runs (spin-polarised): from 50 s (16 atoms, 128 k-points) to 8.6 min (32 atoms, 64 k-points) on 16 vCPUs, summing to 7.4 h.", "r²SCAN single point, 12 runs (32 atoms, 192 k-points, spin-polarised): 5.7 to 15 min each on 32 vCPUs (Intel Xeon), summing to 1.8 h.", "phonopy, phonon spectrum and thermal properties from given force constants (16 atoms): 2 s on 4 vCPUs (AMD EPYC).", "phonopy, phonon density of states from given force constants (16 atoms): 1 s on 4 vCPUs (AMD EPYC).", "phonopy, phonon dispersion from given force constants (16 atoms): 2 s on 4 vCPUs (AMD EPYC).", "Together these used 176 vCPU-hours."]}}